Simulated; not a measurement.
{"formula": "Cu2CdGeTeS3", "space_group": "Cm", "property": "dielectric response", "method": {"name": "r²SCAN perturbation theory, at 0 K", "program": "dft"}, "notes": ["In our tests on crystals that have gaps under 1.5 eV and no Pb or Bi, the electronic permittivity was up to 40% off.", "Our six compounds of Cu had electronic permittivities 15 to 38% too high.", "The indices and the reflectance, at normal incidence, hold well below the gap and above the vibrations, and the polarisability is by Clausius and Mossotti's relation. A single permittivity is a mean over directions, and the single index and the reflectance follow from the mean electronic permittivity. The principal indices are listed lowest first, and the birefringence is their spread.", "Tensors have x along a and y in the plane of a and b, and a Born tensor is that of the atom at its site's listed position, with a row for each direction of the field. An element's sites are numbered in the structure's order.", "The listed frequencies are harmonic, at Γ and transverse, with each degenerate set given once. Stability away from Γ wasn't calculated.", "The static permittivity is for a cell that keeps its shape, so it leaves out any part from a piezoelectric strain.", "The values leave out spin–orbit coupling.", "The remaining notes are on the crystal's structure and ground state.", "r²SCAN puts Cu's and Ag's filled d levels too high, so such a compound's gap is typically 0.6 to 1.1 eV too narrow, and can close."], "caution": "Some of these results are doubtful; see the notes after them.", "structure": {"cell": {"a": 8.033, "b": 7.992, "c": 6.672, "beta": 125.58}, "sites": [["Cu", "4b", 0, 0.2234, 0], ["Cd", "2a", 0.4881, 0, 0.4547], ["Ge", "2a", 0.9656, 0, 0.4669], ["Te", "2a", 0.3575, 0, 0.7596], ["S", "2a", 0.8784, 0, 0.7346], ["S", "4b", 0.3474, 0.2754, 0.2073]], "relaxed_in": "r²SCAN", "starting_structure": "a calculated one from the Open Quantum Materials Database"}, "values": {"static_permittivity": 12.4, "electronic_permittivity": 9.58, "ionic_permittivity": 2.86, "refractive_index": 3.1, "principal_refractive_indices": [3.02, 3.06, 3.204], "birefringence": 0.184, "reflectance_below_the_gap": 0.262, "electronic_polarisability_Å3_per_formula_unit": 30.8, "static_permittivity_tensor": [[12.4, 0, 0], [0, 12.6, 0], [0, 0, 12.3]], "electronic_permittivity_tensor": [[9.38, 0, 0.1], [0, 9.12, 0], [0.1, 0, 10.3]], "born_charges_e": [{"site": "Cu", "mean": 0.83, "tensor": [[0.89, 0.29, 0.03], [-0.34, 0.88, -0.04], [0.03, -0.09, 0.71]]}, {"site": "Cd", "mean": 2.41, "tensor": [[2.56, 0, -0.07], [0, 2.66, 0], [-0.1, 0, 2.0]]}, {"site": "Ge", "mean": 2.8, "tensor": [[2.58, 0, -0.03], [0, 2.71, 0], [0.14, 0, 3.11]]}, {"site": "Te", "mean": -1.07, "tensor": [[-1.59, 0, 0.32], [0, -0.49, 0], [0.03, 0, -1.13]]}, {"site": "S1", "mean": -1.9, "tensor": [[-2.69, 0, 0.06], [0, -1.12, 0], [0.32, 0, -1.9]]}, {"site": "S2", "mean": -1.95, "tensor": [[-1.32, -0.12, -0.17], [-0.08, -2.76, -0.06], [-0.23, -0.28, -1.76]]}], "infrared_active_frequencies_cm-1": [55, 55, 75, 76, 96, 101, 134, 149, 149, 163, 170, 224, 240, 243, 258, 269, 278, 279, 322, 329, 352], "permittivity_that_each_adds": [0.17, 0.11, 0.03, 0.03, 0.02, 0.04, 0.08, 0.29, 0.13, 0.04, 0.07, 0.0, 0.29, 0.49, 0.0, 0.24, 0.01, 0.2, 0.11, 0.29, 0.23], "other_optical_frequencies_cm-1": [], "highest_polar_longitudinal_frequency_cm-1": 365}, "ground_state": {"method": "r²SCAN", "program": "dft", "energy_above_hull_meV_per_atom": 41, "magnetic_order": "none"}, "notes_on_the_results": {"notes": ["The k-mesh may be coarse for the vibrations. It wasn't refined further, since a small error in their forces would change the static permittivity by under 4%.", "The least direct gap is only 0.50 eV in r²SCAN, whose gaps are usually too narrow, so the electronic permittivity and the figures that follow from it may be too large. In our tests r²SCAN's ε∞ was 7% above measurement in GaAs, but 29% in Cu₂O, whose band edge has d states.", "Of the 2.86 that the ions add to the mean permittivity, 0.49 comes from the vibration at 243 cm⁻¹ (kinetic energy 85% S), 0.29 from that at 329 cm⁻¹ (74% S and 26% Ge) and 0.29 from that at 149 cm⁻¹ (34% Cd, 28% Cu and 25% Te). The lowest vibration that adds 0.1 or more is at 55 cm⁻¹ (43% Cu, 30% Cd, 13% Te and 12% S), and adds 0.17. The polar vibrations' mean frequency, weighted by what each adds and taken over inverse squares, is 132 cm⁻¹.", "The lowest optical vibration's kinetic energy is 43% Cu, 30% Cd, 13% Te and 12% S, and the highest one's 73% S and 27% Ge."], "on_the_method": {"known_error": "In our tests against measurements, in r²SCAN, electronic permittivities over 5, in transition metals' compounds, were typically 16% too high (12 crystals), and static ones under 20 in those compounds were 13% off (10, mostly measured at room temperature)."}}, "run_times": {"this_property": ["r²SCAN DFPT Γ-point phonons, permittivity and Born charges with their ground state (8 atoms, 245 k-points, further k-points of its own for the field's response): 3.0 min on 16 vCPUs (AMD EPYC)."]}}